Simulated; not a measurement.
{"formula": "ScNiIrSi3", "space_group": "I4/mmm", "property": "optical response and colour of a metal", "method": {"name": "r²SCAN", "program": "dft", "known_error": "In our tests on 21 metals, its reflectance near 633 nm missed the measured one by 4 percentage points in the median, but by 19 to 28 in copper, TiN and AuAl₂, and in an earlier test by 38 in VN."}, "notes": ["The spectrum is that of independent particles, without local fields or spin–orbit coupling. The free electrons' damping isn't calculated, but taken as 0.1 eV. The transitions between bands are smeared by 0.1 eV, and their lifetimes, which would smooth peaks and dips, are left out.", "A reflectance is a flat surface's at normal incidence, and the colour is that of its mirror reflection in daylight. They and ε are means over polarisations. The film is free-standing and has that mean ε, and the sunlight is AM1.5G. The sphere is far smaller than the wavelength, and a value for a range is a mean over photon energy. The dip is the lowest clear local minimum from 390 to 750 nm, and its place is only rough.", "The lowest plasmon is taken as the first energy at which ε₁ rises through zero with an ε₂ under 2, or under 5 if that zero is sharp. The strongest peak of energy loss can lie far higher. Over 8 eV ε₁ often grazes zero, so the plasmon can be many eV wide, and another zero could have counted. Its energy hasn't been tested against measurement."], "structure": {"cell": {"a": 3.926, "c": 23.344}, "sites": [["Sc", "4e", 0, 0, 0.1464], ["Ni", "4e", 0, 0, 0.4027], ["Ir", "4d", 0, 0.5, 0.25], ["Si", "4e", 0, 0, 0.3077], ["Si", "8g", 0, 0.5, 0.0507]], "relaxed_in": "r²SCAN", "starting_structure": "a calculated one, made by putting other elements into a structure from the Materials Project or the Crystallography Open Database and relaxing it with the learned potential PET-OMat"}, "values": {"unscreened_plasma_energy_of_free_electrons_eV": 3.67, "least_unscreened_plasma_energy_over_polarisations_eV": 2.89, "polarisation_of_plasmon_and_onset": "across c", "lowest_plasmon_eV": 19.47, "interband_onset_eV": null, "reflectance_percent": {"450 nm": 47, "550 nm": 47, "633 nm": 46, "650 nm": 47}, "permittivity_at_633_nm": {"ε1": 5.0, "ε2": 16}, "dip_in_reflectance": {"wavelength_nm": 600, "reflectance_percent": 45}, "interband_ε2": {"0.5 eV": 53, "0.75 eV": 38, "1 eV": 29, "1.25 eV": 18, "1.5 eV": 18, "2 eV": 16, "3 eV": 16, "5 eV": 10}, "colour_CIELAB": {"L*": 74, "a*": -2, "b*": 0, "C*": 2}, "sunlight_absorbed_by_an_opaque_piece_percent": 48, "daylight_through_a_10_nm_film_percent": 26, "width_of_hyperbolic_range_eV": 0.0, "absorption_of_a_small_sphere_in_water_um2_per_um3": {"400 to 700 nm": 13, "700 to 1350 nm": 6.5}, "mean_interband_ε2_from_800_to_2500_nm": 30}, "ground_state": {"method": "r²SCAN", "program": "dft", "energy_above_hull_meV_per_atom": 37, "magnetic_order": "none"}, "notes_on_the_results": {"notes": ["The free electrons' plasma energy is 3.67 eV (4.0 across c and 2.9 along c). The plasmon is given for light polarised across c, where the crystal conducts best. That polarisation's ε₁ first rises through zero at 1.26 eV, but with an ε₂ of 17 that is too damped to count as a plasmon. The lowest zero that is sharp, or has little loss, is the plasmon at 19.47 eV.", "For light polarised across c, the ε₂ of the transitions between bands is already over 1 at 0.3 eV, the lowest energy that is looked at, so no onset is given. A clear window, in which it stays under 1 just above the plasmon, is looked for only where the plasmon lies under 5 eV.", "At 633 nm, depending on the polarisation, it reflects 49% across c and 40% along c, a contrast of 8 points by the unrounded values.", "The absorption of a small sphere of it in water has no strong, clear peak between 0.5 and 5 eV, but rises to 44 μm² per μm³ by 5 eV. The sphere's plasmon needs ε₁ near −3.5 and a small ε₂.", "From 4.60 eV to 5.47 eV, ε₁ is negative for one polarisation and positive for another, and that is the widest of several such stretches. But to count as hyperbolic it has to be larger in size than ε₂ in both, and no such range is 0.05 eV wide. Within that stretch it comes nearest at 5.20 eV, where ε is −0.97 + 9.6i across c and 1.5 + 11i along c."]}, "run_times": {"this_property": ["r²SCAN single point with independent-particle optics (12 atoms, 324 k-points, 162-point k-mesh for the optics, 145 bands, k·p interpolation between the k-points): 2.1 min on 4 vCPUs (AMD EPYC)."]}}